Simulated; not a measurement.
{"formula": "La3AuO6", "space_group": "P2/m", "property": "Mössbauer parameters", "of": {"nucleus": "197Au"}, "method": {"name": "r²SCAN", "program": "dft", "known_error": "Those of linear gold(I) were 11 to 38% too small, and those of square-planar gold(III) up to 1.9 mm/s off, most of all where the measured one is near zero."}, "notes": ["Spin–orbit coupling is left out, which can move the gradients at and beside Au. In our tests it moved some heavy elements' by next to nothing, and Bi's in Bi₂Se₃ by over half.", "The remaining notes are on the crystal's structure and ground state.", "In our tests on compounds of Rh, Ir, Pd, Pt or Au with oxygen or a halogen, the gap in r²SCAN was typically 30 to 50% narrower than HSE06's, which may itself be too wide."], "structure": {"cell": {"a": 3.993, "b": 5.75, "c": 6.978, "beta": 104.17}, "sites": [["La", "1a", 0, 0, 0], ["La", "2n", 0.3859, 0.5, 0.726], ["Au", "1c", 0, 0, 0.5], ["O", "2j", 0.5, 0.2536, 0], ["O", "4o", 0.1378, 0.2494, 0.3335]], "relaxed_in": "r²SCAN", "starting_structure": "a calculated one, made by putting other elements into a structure from the Materials Project or the Crystallography Open Database and relaxing it with the learned potential PET-OMat"}, "values": {"sites": {"Au": {"isomer_shift_mm_per_s": null, "quadrupole_splitting_mm_per_s": 1.94, "Vzz_1e21_V_per_m2": 18.3, "asymmetry": 0.13, "Vzz_axis": "at 87° to its shortest bond (to O)"}}}, "ground_state": {"method": "r²SCAN", "program": "dft", "energy_above_hull_meV_per_atom": 0, "magnetic_order": "none"}, "notes_on_the_results": {"notes": ["The parameters are for atoms at rest. Velocities are for the γ ray of 77.3 keV. The splitting has the sign of eQVzz, for the ground level's tabulated quadrupole moment Q of +547 mb (Stone, IAEA, INDC(NDS)-0833, 2021).", "At Au the isomer shift comes out as +1.69 mm/s.", "By Löwdin's projections in the DFT code, Au's d orbitals hold 9.01 electrons, and dxy + dx²−y² − (dxz + dyz)/2 − dz² is −0.64, with z along the axis of Vzz. These counts move charge from anions to cations, so they compare only between sites with like neighbours, and to about 0.03 electron. A positive imbalance makes Vzz more positive, but uneven p orbitals, which aren't counted, often outweigh it.", "The isomer shift is against a source in Pt, from the density at the nucleus by a straight line that is fitted to the measured shifts of 12 sites. It misses those by nearly a fifth of their range, so the shift isn't given as a value.", "The remaining notes are on the crystal's structure and ground state.", "The crystal's relaxation began in space group P-1 with 10 atoms in the primitive cell, and ended within 0.03 Å of the higher symmetry of space group P2/m."]}, "run_times": {"this_property": ["r²SCAN single point with electric field gradients (10 atoms, 256 k-points): 60 s on 4 vCPUs (Intel Xeon).", "r²SCAN single point (10 atoms, 256 k-points): 10 s on 16 vCPUs (AMD EPYC).", "Together these used 6.7 vCPU-minutes."]}}